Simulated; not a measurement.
{"formula": "NaEuCl4", "space_group": "P2/c", "property": "effective masses", "method": {"name": "r²SCAN+rVV10 without spin–orbit coupling or phonons, as the bare bands' conductivity masses, averaged over each edge's carriers at 300 K", "program": "The DFT code and BoltzTraP2 26.3.1"}, "notes": ["A carrier's mass is the harmonic mean over directions.", "The distance to the next band is the least at one k-point, among the states within 0.1 eV of the edge.", "A density-of-states mass is that of one band with both spins which would hold as many carriers.", "Spin–orbit coupling on its heavy atoms can change the masses markedly.", "The moments are held in their order, which a real crystal may have lost at 300 K. Another order, even of nearly the same energy, can halve or double a heavy mass.", "Coordinates of k are in the reciprocal axes of the conventional cell.", "The remaining notes are on the crystal's structure and ground state.", "r²SCAN puts Eu's filled 4f levels too high, which narrows the gap of a compound of divalent Eu or closes it, and its volume can be 5% too small. It also binds trivalent Eu too weakly, by about 0.6 eV for each Eu atom beyond its usual error, in our test against measurement.", "Beside the open 4f shell of trivalent Ce, Eu or Yb, the gap in r²SCAN+rVV10 usually opens at the 4f levels, and was 4 to 8 times too narrow in our tests on five oxides.", "r²SCAN+rVV10 can choose the wrong magnetic order, or give one to a crystal that really has none."], "caution": "Some of these results are doubtful; see the notes after them.", "values": {"electron_mass_mₑ": 7.2, "electron_masses_by_direction_mₑ": {"along b": 4.5, "at 15° from the normal to the ab plane": 6.8, "at 15° from a": 20}, "electron_density_of_states_mass_mₑ": 4.1, "effective_density_of_conduction_states_at_300_K_per_cm3": 2.1e+20, "conduction_bottom_at": "zone-boundary point k = (0.5, 0.5, 0)", "distance_to_the_next_conduction_band_of_its_spin_eV": 0.05, "distance_to_the_conduction_bottom_of_the_other_spin_eV": 4.09, "hole_mass_mₑ": 2.9, "hole_masses_by_direction_mₑ": {"along a": 1.3, "along c": 6.1, "along b": 13}, "hole_density_of_states_mass_mₑ": 2.4, "effective_density_of_valence_states_at_300_K_per_cm3": 9.1e+19, "valence_top_at": "Γ", "distance_to_the_next_valence_band_of_its_spin_eV": 0.02, "distance_to_the_valence_top_of_the_other_spin_eV": 0.17}, "structure": {"cell": {"a": 6.414, "b": 7.399, "c": 6.859, "beta": 90.53}, "sites": [["Na", "2e", 0, 0.1554, 0.25], ["Eu", "2f", 0.5, 0.6714, 0.25], ["Cl", "4g", 0.2455, 0.1034, 0.5734], ["Cl", "4g", 0.2627, 0.406, 0.07]], "relaxed_in": "r²SCAN+rVV10", "starting_structure": "a guess, made by putting other elements into another crystal's structure, and relaxing or resizing it with learned potentials"}, "ground_state": {"method": "r²SCAN+rVV10", "program": "dft", "energy_above_hull_meV_per_atom": 77, "magnetic_order": "ferromagnetic", "kind_of_order_is_decided_in_this_method": false}, "notes_on_the_results": {"notes": ["The gap of these bands, 0.14 eV, is well under HSE06's, 1.96, so their edges may be other states than the real ones, or have other shapes.", "The remaining notes are on the crystal's structure and ground state.", "Another structure of this formula, one from the Materials Project in space group P-1, lies 31 meV per atom below the crystal.", "Its Eu has a moment of about 6 μB, which marks it as trivalent, or nearly so. The real trivalent ion has no moment in its ground state, since its orbital moment, which is left out here, cancels its spin. r²SCAN+rVV10 also puts its one empty majority-spin 4f level at or just above the Fermi level, which closes any real gap or makes it far too narrow.", "The magnetic order is undecided, since the lowest states are too close to rank with confidence.", "The gap depends on the order: in r²SCAN+rVV10 and on the same k-points, another state, with opposed spins and no net moment, has a gap that is 0.17 eV wider."], "on_the_method": {"known_error": "We have no test on magnets or on bands as narrow as its electrons', whose masses depend strongly on the functional, and whose real carriers often hop as small polarons."}}, "run_times": {"this_property": ["r²SCAN+rVV10 single point with band energies, 5 runs (12 atoms, 120 k-points, spin-polarised): from 25 s (bands at 53 k-points) to 61 s (bands at 320 k-points) on 16 vCPUs (Intel Xeon), summing to 3.5 min.", "BoltzTraP2, band interpolation and Boltzmann transport (12 atoms, 13 bands, 567 irreducible k-points): 7 s on 4 vCPUs (Intel Xeon).", "Together these used 57 vCPU-minutes."]}}